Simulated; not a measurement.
{"formula": "In3AsSe3", "space_group": "Pmn2_1", "property": "second-order optical susceptibility", "method": {"name": "r²SCAN perturbation theory to third order, for the electrons at low frequency with the ions held, on the structure from r²SCAN+rVV10", "program": "The DFT code, with our own scripts for the figures over directions", "known_error": "The error of these figures isn't known, since our tests against measurement counted no such run."}, "notes": ["The response has local fields but no excitons, and keeps r²SCAN's own gap, which is about 0.6 eV on its k-mesh, though a mesh can miss the band edges."], "caution": "Some of these results are doubtful; see the notes after them.", "structure": {"cell": {"a": 4.159, "b": 16.59, "c": 5.913}, "sites": [["In", "2a", 0, 0.0657, 0], ["In", "2a", 0, 0.3004, 0.0016], ["In", "2a", 0, 0.566, 0.0095], ["As", "2a", 0, 0.433, 0.2455], ["Se", "2a", 0, 0.1826, 0.2727], ["Se", "2a", 0, 0.7041, 0.2231], ["Se", "2a", 0, 0.9282, 0.2207]], "relaxed_in": "r²SCAN+rVV10", "starting_structure": "a calculated one from the Alexandria database"}, "values": {"powder_d_pm_per_V": null, "largest_d_with_pump_and_harmonic_polarised_alike_pm_per_V": null}, "ground_state": {"method": "r²SCAN+rVV10", "program": "dft", "energy_above_hull_meV_per_atom": 18, "magnetic_order": "none"}, "notes_on_the_results": {"notes": ["This run failed a check, so its figures are only in these notes, as calculated, and aren't given as values. In r²SCAN+rVV10 the least direct gap is only 0.52 eV, under our limit of 0.7 eV, below which a response of third order depends strongly on the gap, and may not be converged.", "d = χ⁽²⁾/2 in pm/V, with x, y and z along a, b and c: d₃₁ = −82.6, d₃₂ = +51.5, d₃₃ = −24.9, and symmetry gives the rest.", "Kurtz and Perry's root mean square over orientations, as for a powder, is 60.5 pm/V. With the pump and its harmonic polarised alike, d reaches 101 pm/V, at θ = 52° from z and φ = 0° from x.", "The electrons' refractive index at low frequency is 2.850 for light polarised along a, 2.808 along b and 2.789 along c. Miller's ratio, the powder's d over the cube of the mean susceptibility of 6.93, is 0.182 pm/V. The run bounds its own numerical error at 0.37 pm/V in an entry of d.", "The remaining notes are on the crystal's structure and ground state.", "At its size, the gap in r²SCAN+rVV10 is typically 20 to 40% too narrow, by our tests, and can be under half the real one."]}, "run_times": {"this_property": ["r²SCAN DFPT Raman tensors and χ⁽²⁾ with their ground state (14 atoms, 48 k-points, 312-point k-mesh for the density and further k-points of its own for the field's response): 11 min on 16 vCPUs (AMD EPYC)."]}}